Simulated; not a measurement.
{"formula": "RbSeO2Cl", "space_group": "P2_1/m", "property": "spin–orbit splittings at the band edges", "method": {"name": "r²SCAN with spin–orbit coupling", "program": "dft", "known_error": "In our tests on 11 semiconductors with no atom heavier than tellurium, r²SCAN's split-off energies were typically 5% under the measured ones (in Carrier and Wei, arXiv:cond-mat/0403409), while its gaps are usually too narrow, and its spin splittings have had only one test against measurement (Sakano et al., arXiv:1205.3005)."}, "notes": ["The bands, and so the gap, were made self-consistent with spin–orbit coupling, with no atom moved.", "The crystal has an inversion, which with time reversal keeps every level twofold, so no band's spins are split.", "Coordinates of k are in the reciprocal axes of the conventional cell.", "The remaining notes are on the crystal's structure and ground state.", "The gap in r²SCAN is typically 20 to 30% too narrow, by our tests."], "values": {"r²SCAN_gap_without_the_coupling_eV": 2.36, "r²SCAN_gap_with_the_coupling_eV": 2.36, "valence_top_at": "zone-boundary point k = (0.5, 0, −0.5)", "conduction_bottom_at": "zone-boundary point k = (0.5, 0, −0.5)", "valence_spin_splitting_meV": 0, "valence_spin_splitting_coefficient_α_eV_Å": 0, "conduction_spin_splitting_meV": 0, "conduction_spin_splitting_coefficient_α_eV_Å": 0}, "structure": {"cell": {"a": 5.248, "b": 5.949, "c": 7.841, "beta": 99.43}, "sites": [["Rb", "2e", 0.2047, 0.25, 0.3238], ["Se", "2e", 0.3135, 0.25, 0.8006], ["Cl", "2e", 0.8002, 0.25, 0.8989], ["O", "4f", 0.2857, 0.0285, 0.675]], "relaxed_in": "r²SCAN", "starting_structure": "a calculated one from the Open Quantum Materials Database"}, "ground_state": {"method": "r²SCAN", "program": "dft", "energy_above_hull_meV_per_atom": 10, "magnetic_order": "none"}, "notes_on_the_results": {"notes": ["Without the coupling, neither edge is a threefold level that lies clear of the other bands, so no split-off energy is given."]}, "run_times": {"this_property": ["r²SCAN+SOC single point with band energies (10 atoms, 40 k-points, with a search for the band edges over many further k-points): 6 s on 16 vCPUs (AMD EPYC)."]}}